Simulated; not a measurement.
{"title": "Further dissociation, on bare cubic TaN(100), distorted: first WF₆ dissociates at its bond to F; and in this step the fragment gives F to the face", "sort": "further dissociation", "process": "Steps of this sort occur in chemical vapour and atomic layer deposition. These molecules and this surface are one of many combinations that were calculated for comparison, and need not be a working process.", "equation": "WF₅* → WF₄* + F*", "notation": "A star marks what is bound to the surface.", "surface": "bare cubic TaN(100), distorted, carrying the product of WF₆ → WF₅* + F*. Its W atom is bonded to one N of the face's own", "molecules": ["WF₆, tungsten hexafluoride"], "series": [{"series": "on several surfaces: first WF₆ dissociates at its bond to F; and in this step the fragment gives F to the face", "what_changes": "the surface", "here": "bare cubic TaN(100), distorted"}, {"series": "on bare cubic TaN(100), distorted: WF₆ loses one F after another, the first as it arrives from the gas", "what_changes": "the number of ligands already lost", "here": 1}], "method": {"slab": "The slab was cut from the bulk crystal, with 3 atomic layers. The lowest is held at the bulk's places. The best arrangements from annealing with the learned potential PET-MAD-S were at most 0.01 eV lower in DFT. The cell has r²SCAN+rVV10's own lattice constants. Real cubic TaN has vacancies. This perfect, thin slab distorts, which lifts one top N in four and lowers the energy by about 0.17 eV for each top Ta. That pattern is this cell's, not a measured one, and an adsorbate can change it. For this record DFT relaxed all but the 32 held atoms of the slab's 103 (Ta₄₈WN₄₈F₆), in a periodic cell of 12.41 by 12.41 Å at 90° (1.54 nm²) that is 20 Å high.", "dft": "Plane-wave PAW DFT in our DFT code, with a cutoff of 570 eV (around which the plane waves fade out), a 3×3 mesh of k-points centred on Γ, Gaussian smearing of 0.2 eV and a dipole correction. Structures were converged on r²SCAN+rVV10's own forces, to 0.03 eV/Å unless a doubt says otherwise, by our optimiser, in which a learned potential only chooses the next point. Each energy is then a single point with a search for lower electronic states, magnetic ones included. The values in rev-vdW-DF2 and RPBE are such single points on r²SCAN+rVV10's structures, and not those methods' own minima or saddles. RPBE has no dispersion term, so can put a state that dispersion binds, as it does a large adsorbed molecule, far too high.", "search": "Paths were searched with the potential PET-MAD (PET-MAD-S 1.6, learned from r²SCAN without spin), with D3(BJ) added. From 12 choices of reacting atoms it relaxed 224 poses with the bonds half made, tried to climb from 32 of them to saddles, and drove the bonds from 20 other starts, and found 22 paths, repeats included. The choices were of these sorts: towards a Ta atom bonded to one F and five N; towards a Ta atom bonded to five N. A second learned potential made 150 further searches for saddles. 6 of the lowest paths were then tried in DFT. A path, or another reaction altogether, may exist.", "zero_point_terms": "They are harmonic, from the vibrations of 12 atoms at and around the reacting bonds, with all the others held. Each is for r²SCAN+rVV10's own states, and needn't suit a method whose value is between others.", "warnings": "The optimiser's points go through the program's interface for dynamics, which can warn of a trajectory's energy whenever the search jumps to an unrelated structure. A real change of electronic state at a given structure shows against its single point, and is then listed as a doubt."}, "known_errors": ["This sort of step hasn't been checked against measurements. Where 17 of our saddles' energies from the gas were set against experiments, mostly for small molecules on silicon and metals, r²SCAN+rVV10 was off by 0.38 eV on average (70% of their mean size), and too low in 16. On the same structures the error was 0.30 eV (55%) in rev-vdW-DF2, 0.28 eV (51%) in RPBE.", "In 97 random steps of this kind, searched with one potential, a second search with twice the tries found a path more than 0.1 eV lower, or one with no barrier, in 16, where barriers averaged 0.9 eV. Three slower ones hadn't ended, and neither search can find a mechanism that wasn't among its routes.", "On our structures, mostly of non-metals, VASP's single points repeated 133 of r²SCAN+rVV10's barriers to 0.008 eV on average (1% of their mean size), and 159 reaction energies to 0.012 eV (1%). A finer k-mesh moved such values by under 0.01 eV on average (under 1%), and by 0.17 eV at most.", "This face's energies depend on the slab's thickness. Molecules and reactions weren't tested so. ", "Energies are electronic ones, extrapolated to no smearing, with no zero-point, thermal or entropy terms and no spin–orbit coupling. They hold for this slab and coverage, and the slab's size wasn't varied for this case."], "doubts": ["Some of these results are doubtful; see the notes after them."], "reacting_bonds": {"where_the_product's_search_began": "towards a Ta atom bonded to one F and five N", "bonds_to_break": ["W97–F102"], "pairs_that_the_search_drew_together": ["F102–Ta80"]}, "outcome": "No path for this step was found, so the barrier is unknown. One search ended thus: “The search hadn't ended after 228 DFT calculations.” The surface after the step is the product that the potential put first, relaxed by DFT. The lowest product found is another.", "values": [{"quantity": "barrier", "definition": "No path was found.", "eV": null}, {"quantity": "reaction energy", "definition": "The energy of the surface after the step less that of the surface before the step. It's negative where the step releases energy.", "eV": {"r²SCAN+rVV10": -0.03, "rev-vdW-DF2": -0.05, "RPBE": -0.14}, "agreement": "The slab's 2 methods with dispersion agree on the sign, and span 0.02 eV.", "zero_point_term_to_add_eV": {"r²SCAN+rVV10": -0.02}}, {"quantity": "reaction energy to the lowest product found", "definition": "The same equation's energy, to the lowest product of a separate search over sites and conformers, which a learned potential proposed and DFT relaxed. No path to that product was calculated. This case's series take this value. Its route or site, before it relaxed: towards a Ta atom bonded to one F and five N. In it Ta79 is bonded to F99, N90, N91, N63, N95 and N94; W97 is bonded to F103, F99, N95, F100 and F101; F102 is bonded to Ta78.", "eV": {"r²SCAN+rVV10": -0.29, "rev-vdW-DF2": -0.21, "RPBE": -0.15}, "agreement": "The slab's 2 methods with dispersion agree on the sign, and span 0.08 eV, or 28% of r²SCAN+rVV10's value. RPBE, without dispersion, has the same sign as r²SCAN+rVV10."}], "notes": ["rev-vdW-DF2's values are less sure, since the program warned of the surface before the step and the surface after the step (density in vacuum).", "In rev-vdW-DF2 the atoms' moments differ much from r²SCAN+rVV10's in the surface before the step and the surface after the step.", "RPBE's values are less sure, since the program warned of the surface before the step and the surface after the step (density in vacuum).", "In RPBE the atoms' moments differ much from r²SCAN+rVV10's in the surface before the step."], "states": {"about": "All of these are r²SCAN+rVV10's, unless a key names another method. An atom's number is its place in the cell, and a bonded neighbour is any atom within about 1.3 times the sum of the covalent radii, which at a saddle can be a mere contact. Energies count from the surface before the step, with any arriving gas far away. Atoms' moments are Hirshfeld's. A d band's centre is taken from 10 eV below the Fermi level to 5 eV above. The dipole is the whole cell's, and is positive where its positive end is on top.", "in_order": [{"state": "the surface before the step", "is": "a minimum", "energy_eV": 0.0, "lengths_Å": {"W97–F102": 1.91, "F102–Ta80": 4.2}, "bonded_neighbours_Å": {"Ta80": "F103 2.09, N91 2.25, N92 2.26, N95 2.27, N96 2.27, N64 2.29", "W97": "F102 1.91, F103 2.06, F99 2.06, F100 2.09, F101 2.09, N95 2.11", "F102": "W97 1.91"}, "bader_charges_e": {"Ta80": 1.92, "W97": 2.02, "F102": -0.67}, "moments_muB": {"cell": 0.12, "Ta80": -0.06, "W97": 0.33, "F102": 0.0}, "work_function_eV": 4.68, "d_band_centres_from_the_fermi_level_eV": {"Ta80": 0.18, "W97": -0.19}, "cell's_moment_by_method_muB": {"r²SCAN+rVV10": 0.1, "rev-vdW-DF2": 0.0, "RPBE": 0.1}, "dipole_e_Å": -0.78}, {"state": "the surface after the step", "is": "a minimum", "energy_eV": -0.03, "lengths_Å": {"W97–F102": 4.87, "F102–Ta80": 3.85}, "bonded_neighbours_Å": {"Ta80": "N92 2.15, N64 2.25, N91 2.25, N95 2.28, N96 2.33", "W97": "F103 1.88, F99 2.06, F100 2.10, F101 2.14, N95 2.10", "F102": "Ta77 1.89"}, "bader_charges_e": {"Ta80": 1.76, "W97": 1.69, "F102": -0.68}, "moments_muB": {"cell": 1.16, "Ta80": -0.01, "W97": 0.16, "F102": 0.0}, "work_function_eV": 4.37, "cell's_moment_by_method_muB": {"r²SCAN+rVV10": 1.2, "rev-vdW-DF2": 0.0, "RPBE": 0.4}, "dipole_e_Å": -0.54, "other_bonds_since_the_reactants": "Ta77–F102 formed, and Ta80–F103 parted"}]}, "structures": {"about": "Positions in Å of the reacting groups and the atoms that hold them, with the vacuum along +z. The slab is periodic in its plane, so two bonded atoms may be printed a cell apart. The minima and saddles are r²SCAN+rVV10's.", "the surface before the step": "N64 1.50 1.72 8.16; Ta77 1.39 4.75 10.23; Ta80 1.51 1.43 10.43; N91 -0.21 -0.02 10.44; N92 -0.02 3.09 10.50; N95 3.25 0.00 10.21; N96 3.03 3.12 10.33; W97 2.74 0.00 12.26; F99 1.26 -1.41 12.50; F100 4.32 1.36 12.28; F101 4.34 -1.35 12.29; F102 2.81 0.00 14.16; F103 1.24 1.39 12.51", "the surface after the step": "N64 1.52 1.72 8.11; Ta77 1.45 4.71 10.42; Ta80 1.45 1.43 10.33; N91 -0.24 -0.04 10.53; N92 0.01 3.02 10.53; N95 3.23 0.01 10.23; N96 3.06 3.11 10.29; W97 2.67 -0.01 12.26; F99 1.33 -1.54 12.54; F100 4.27 1.35 12.29; F101 4.36 -1.31 12.27; F102 1.54 4.73 12.30; F103 1.64 0.78 13.61"}, "notes_on_the_results": {"doubts": ["The program warned of the electronic state or energy of the surface before the step (density in vacuum).", "The program warned of the electronic state or energy of the surface after the step (density in vacuum, unconfirmed state)."]}, "run_times": ["search for the lowest product with the learned potential PET-MAD and D3(BJ), 2 runs (103 atoms): 221 to 366 s each on 16 vCPUs (AMD EPYC, Intel Xeon).", "first guesses at the step's saddles with the learned potential PET-MAD and D3(BJ), 2 runs (103 atoms): 335 to 437 s each on 16 vCPUs (AMD EPYC).", "relaxations with a learned potential, and not DFT, 2 runs (103 atoms): 35 to 62 s each on one shared H100.", "checks of the proposed structures with the learned potential PET-MAD and D3(BJ), 3 runs (103 atoms): 30 to 194 s each on 8 vCPUs (AMD EPYC).", "r²SCAN+rVV10 relaxation in our DFT code, with the learned potential PET-MAD choosing the steps (96 atoms): 793 s on 16 vCPUs (Intel Xeon).", "a run of our DFT code that needed more memory (96 atoms): 6,856 s on 16 vCPUs (AMD EPYC).", "r²SCAN+rVV10 single point in our DFT code, with a search for lower electronic states, 10 runs (96 to 103 atoms): 2,373 to 7,670 s each on 32 vCPUs (AMD EPYC, AMD EPYC 9755, Intel Xeon).", "r²SCAN+rVV10 relaxation of a molecule in our DFT code, with the learned potential PET-MAD choosing the steps (7 atoms): 19 s on 8 vCPUs (AMD EPYC).", "r²SCAN+rVV10 single point of a molecule in our DFT code, with a search for lower electronic states (7 atoms): 31 s on 8 vCPUs (AMD EPYC).", "r²SCAN+rVV10 relaxation in our DFT code, with the learned potential PET-MAD choosing the steps, 9 runs (103 atoms): 1,300 to 8,221 s each on 32 vCPUs (AMD EPYC, AMD EPYC 9755, Intel Xeon).", "search for the step's paths with the learned potential PET-MAD and D3(BJ) (103 atoms): 2,738 s on 16 vCPUs (Intel Xeon).", "searches for saddles and their ends with a learned potential, and not DFT, 3 runs (103 atoms): 11 to 80 s each on one shared H100.", "turning groups about their bonds, with no energies: 3 s on 4 vCPUs (AMD EPYC).", "r²SCAN+rVV10 search for saddles and their ends in our DFT code, with the learned potential PET-MAD choosing the steps (103 atoms): 54,084 s on 32 vCPUs (AMD EPYC).", "rev-vdW-DF2 single point in our DFT code, with a search for lower electronic states, 3 runs (103 atoms): 517 to 1,074 s each on 32 vCPUs (AMD EPYC, AMD EPYC 9755, Intel Xeon).", "RPBE single point in our DFT code, with a search for lower electronic states, 3 runs (103 atoms): 1,664 to 2,184 s each on 32 vCPUs (AMD EPYC 9755, Intel Xeon).", "r²SCAN+rVV10 force constants by finite differences in our DFT code, 2 runs (103 atoms): 9,289 to 13,904 s each on 32 vCPUs (Intel Xeon)."]}